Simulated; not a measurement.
{"material": "amorphous SiO₂/largely crystalline HfO₂ with an oxide layer of 75% P and 25% Y", "family": "dipole layers between amorphous silica and largely crystalline hafnia", "design": {"dopant": "P", "codopant": "Y", "share": 25}, "added_cations_1e14_per_cm2": {"P": 5.44, "Y": 1.81}, "method": "Learned potentials made this structure. NEP89 quenched the two films, and PET-MAD relaxed them, and then, with every mass set to 25 u, melted the middle of the stack at 5000 K, held it at 3200 K for 4.5 ps, cooled it to 1400 K in 9 ps and then to 100 K, and relaxed it. r²SCAN at 500 eV (PAW, Γ point, dipole correction) then relaxed it for up to 12 steps, towards 0.12 eV/Å. Atoms tagged 0 stayed where the potentials put them, and those tagged 2 moved as one body. The undoped stacks' and crystalline oxides' values were calculated beforehand in the DFT code, with the same PAW files. A threshold shift is the vacuum step of a blank, which is the same stack with a layer of HfO₂, less this stack's. Each film's order is measured by the strongest Bragg peak of its outermost 12 cations, which is 1 in a perfect crystal. With only that many atoms, even a glass has a sizeable peak by chance. They are mostly atoms that are held during the melt, so either film can be less ordered nearer the layer. A cell counts only if a chain of bonds to oxygen joins the silica to the hafnia. By our own rule, a bond is within 1.25 times the sum of two covalent radii, or 3.1 Å for Ag, Cd, Hg, Tl, Pb, Bi and Po. This test wasn't applied to the blank's cells, or to those of the check against measurements. In trials with P alone, no chain of bonds joined the silica to the hafnia in 3 of 16 cells. The shift of such a cell is that of two separate faces with the oxide between them, and not of a bonded gate stack.", "check_against_measurements": "This method missed its check: for six elements, differences between mean shifts were 0.32 V off, where 0.25 was allowed and predicting no change gives 0.44. That supports a large change's direction, and not its size. The other quantities are unchecked. No measured shift was compared for P. Measured with Y alone, in other stacks: −0.14 V for 0.1 nm of its oxide, and −0.22 V for 0.7 nm (Zheng et al., IEEE Transactions on Electron Devices, 2022).", "limits": "There is no silicon channel, gate metal or fixed charge, and the layer was put at the interface by hand. The potentials have no explicit long-range electrostatics. PET-MAD's energies favour large dipoles more than r²SCAN's do, so it probably exaggerates differences between layers. The slab's free faces can set its gap. The melt's height is fixed by an assumed volume for each oxide, which the added thickness mostly repeats.", "zero_of_the_shifts": "The blank only adds HfO₂ to HfO₂, which should shift nothing, yet its vacuum step lies 0.26 ± 0.05 V from that of the stack with no layer, for an unknown cause. So the zero of these shifts is unsure by about that much, and those from the blank were mostly more negative than the measured ones.", "threshold_shift_of_all_cells_V": {"mean": -0.42, "standard_error": 0.111, "cells": 114, "mean_from_the_stack_with_no_layer": -0.139}, "r2SCAN": {"vacuum_step_hafnia_less_silica_eV": -0.163, "slab_gap_eV": 3.708, "highest_filled_state_shares": {"Si": 0.0, "O": 0.94, "Hf": 0.06, "P": 0.0, "Y": 0.0}, "lowest_empty_state_shares": {"Si": 0.0, "O": 0.43, "Hf": 0.57, "P": 0.0, "Y": 0.0}, "threshold_shift_V": -1.615, "largest_force_left_eV_per_angstrom": 0.112, "dopants": {"P": {"effective_coordination_number": 3.93, "oxygen_bond_angstrom": 1.54, "share_of_its_oxygens_on_Si": 0.29, "share_of_its_oxygens_on_Hf": 0.58}, "Y": {"effective_coordination_number": 4.39, "oxygen_bond_angstrom": 2.186, "share_of_its_oxygens_on_Si": 0.22, "share_of_its_oxygens_on_Hf": 0.44}}, "strongest_Bragg_peak_of_the_outermost": {"Hf": 1.0, "Si": 0.58}, "fewest_bonds_to_cut_to_part_the_films": 6, "Si_O_Si_bridges": 44, "oxygens_on_one_Si": 9, "O_O_bonds": 0}, "structure_from_the_learned_potentials": {"cell_angstrom": [10.5, 10.5, 30.0], "elements": "Si O O Si O O O O O O O O O O Si O O O O Si O Si O Si O O O Si O O Si O Si Si O O O O O Si O O Si Si Si Si Si O O O O O O Si Si O O O Si Si Si Si O O O O O O Si Si O O O O O Hf O O Hf Hf O O O Hf Hf O Hf O Hf O O Hf O O O O O O O O O O Hf Hf O Hf O Hf Hf Hf O O Hf O O O O O O O O Hf O O O O O O Hf O O Hf O Hf Hf O Hf O Hf Hf Hf O O O O O O O O P O P P O O Y O P O P O O P O O O O O O Y", "tags": "01100000110010110111111101010010011001101110101111100110110000110000011012222112121222122211122222122121112111112111221112112121122211112221212211111111111111111111111111", "positions_angstrom": [[5.218, 5.362, 7.923], [10.306, 4.714, 12.862], [6.75, 8.201, 11.18], [4.324, 3.213, 6.034], [1.137, 1.319, 5.85], [6.629, 0.207, 6.052], [0.399, 10.289, 8.004], [4.559, 6.758, 7.364], [2.604, 8.908, 11.887], [1.649, 10.294, 13.702], [2.836, 3.386, 5.392], [2.194, 7.564, 6.58], [0.956, 8.304, 9.844], [7.838, 1.337, 8.169], [1.86, 2.175, 9.191], [10.119, 5.082, 10.124], [4.456, 1.588, 6.163], [9.43, 9.788, 9.882], [4.394, 7.03, 11.047], [10.255, 5.732, 11.604], [5.314, 5.252, 9.48], [3.984, 10.21, 9.172], [2.854, 0.86, 9.248], [7.587, 6.79, 11.023], [0.028, 6.51, 5.431], [6.581, 5.673, 11.644], [10.154, 7.907, 7.585], [1.292, 8.119, 11.413], [5.563, 3.87, 5.158], [4.366, 4.037, 7.456], [3.161, 3.214, 11.712], [4.326, 9.26, 6.211], [7.028, 4.199, 5.86], [8.927, 5.13, 8.989], [0.366, 1.707, 9.692], [3.38, 8.829, 8.576], [7.637, 2.713, 6.068], [4.786, 9.789, 10.554], [2.6, 7.994, 14.339], [1.472, 2.885, 6.128], [4.769, 8.875, 12.94], [10.49, 0.668, 12.005], [5.12, 8.416, 11.436], [0.607, 7.782, 6.262], [3.169, 9.318, 13.466], [0.201, 0.11, 6.383], [9.816, 0.779, 10.491], [8.983, 6.727, 11.834], [1.174, 6.538, 11.696], [8.006, 6.425, 9.468], [3.839, 1.809, 11.964], [1.792, 2.91, 7.72], [9.182, 0.542, 6.071], [5.084, 5.548, 11.028], [7.535, 2.28, 9.456], [9.522, 5.233, 7.481], [6.053, 2.244, 10.0], [2.392, 3.255, 10.27], [10.381, 8.952, 8.817], [7.81, 1.194, 6.568], [5.103, 0.162, 6.604], [3.623, 8.076, 7.15], [8.117, 3.754, 9.16], [8.41, 1.552, 10.68], [5.194, 0.178, 8.212], [0.514, 9.245, 5.547], [6.644, 5.122, 7.155], [0.252, 3.848, 5.655], [9.777, 5.136, 5.894], [1.067, 4.313, 13.795], [4.207, 4.462, 11.767], [8.309, 4.967, 5.172], [7.415, 0.854, 17.427], [5.47, 8.506, 23.017], [5.471, 5.787, 22.833], [1.974, 7.041, 24.415], [1.972, 5.788, 22.833], [0.007, 4.73, 21.088], [9.187, 6.584, 20.772], [5.468, 1.786, 24.406], [5.165, 6.575, 19.544], [3.718, 0.493, 24.771], [3.759, 9.009, 21.076], [7.219, 9.624, 23.303], [0.22, 4.379, 23.321], [1.968, 3.261, 23.024], [5.635, 8.176, 20.768], [7.217, 2.933, 24.84], [8.967, 1.786, 24.409], [8.97, 3.264, 23.028], [8.634, 9.079, 17.031], [10.471, 3.967, 19.099], [7.048, 1.227, 20.043], [7.219, 8.188, 24.837], [1.964, 0.537, 22.82], [8.974, 5.792, 22.839], [8.967, 0.539, 22.82], [1.972, 8.508, 23.017], [0.859, 8.474, 18.38], [0.218, 2.932, 24.842], [5.468, 0.535, 22.819], [6.581, 2.6, 13.112], [3.72, 4.376, 23.313], [1.824, 8.728, 20.125], [1.842, 4.328, 19.148], [5.644, 4.984, 20.59], [3.722, 8.189, 24.836], [2.034, 5.64, 20.618], [8.485, 0.104, 15.868], [9.846, 7.534, 17.628], [2.925, 6.75, 16.44], [7.308, 3.857, 21.298], [5.471, 7.04, 24.416], [2.141, 3.549, 12.923], [5.465, 3.604, 19.202], [3.743, 4.728, 21.232], [7.217, 0.491, 24.776], [3.723, 5.744, 24.788], [5.893, 8.99, 18.935], [8.808, 8.101, 19.39], [9.769, 5.822, 18.891], [3.721, 9.624, 23.299], [8.598, 3.096, 19.274], [0.553, 7.4, 15.799], [7.221, 5.745, 24.793], [0.078, 2.029, 20.707], [8.971, 8.51, 23.025], [0.623, 7.299, 20.98], [7.709, 9.83, 19.135], [5.47, 3.26, 23.022], [0.228, 5.745, 24.796], [1.967, 1.786, 24.408], [7.203, 9.395, 21.147], [8.433, 2.184, 21.086], [6.887, 2.563, 18.441], [8.467, 6.158, 16.486], [0.222, 9.626, 23.301], [0.215, 0.491, 24.776], [8.973, 7.043, 24.421], [6.689, 2.988, 14.912], [7.22, 4.378, 23.318], [8.631, 2.444, 15.261], [3.718, 2.934, 24.837], [0.225, 8.189, 24.835], [7.081, 4.032, 16.967], [6.628, 0.037, 14.805], [3.991, 0.06, 14.369], [10.309, 1.145, 16.302], [10.156, 3.542, 17.079], [0.238, 10.118, 13.135], [1.63, 0.359, 19.456], [5.162, 0.201, 15.424], [7.129, 5.493, 16.291], [4.902, 9.699, 16.51], [1.739, 5.607, 14.541], [4.525, 7.611, 17.706], [6.856, 5.0, 14.825], [1.934, 6.972, 15.34], [0.247, 9.913, 21.164], [0.299, 0.584, 20.128], [0.524, 3.149, 14.833], [5.214, 1.742, 15.774], [10.067, 2.592, 15.919], [0.123, 8.757, 12.401], [9.618, 10.189, 14.14], [5.971, 6.337, 16.764], [2.759, 7.076, 19.472], [7.16, 6.563, 20.983], [9.511, 0.42, 19.305], [5.798, 1.174, 11.798]]}, "structure_after_r2SCAN": {"cell_angstrom": [10.5, 10.5, 30.0], "elements": "Si O O Si O O O O O O O O O O Si O O O O Si O Si O Si O O O Si O O Si O Si Si O O O O O Si O O Si Si Si Si Si O O O O O O Si Si O O O Si Si Si Si O O O O O O Si Si O O O O O Hf O O Hf Hf O O O Hf Hf O Hf O Hf O O Hf O O O O O O O O O O Hf Hf O Hf O Hf Hf Hf O O Hf O O O O O O O O Hf O O O O O O Hf O O Hf O Hf Hf O Hf O Hf Hf Hf O O O O O O O O P O P P O O Y O P O P O O P O O O O O O Y", "tags": "01100000110010110111111101010010011001101110101111100110110000110000011012222112121222122211122222122121112111112111221112112121122211112221212211111111111111111111111111", "positions_angstrom": [[5.218, 5.362, 7.923], [10.326, 4.684, 12.82], [6.752, 8.181, 11.196], [4.324, 3.213, 6.034], [1.137, 1.319, 5.85], [6.629, 0.207, 6.052], [0.399, 10.289, 8.004], [4.559, 6.758, 7.364], [2.575, 8.942, 11.874], [1.58, 10.246, 13.74], [2.836, 3.386, 5.392], [2.194, 7.564, 6.58], [0.95, 8.306, 9.839], [7.838, 1.337, 8.169], [1.866, 2.168, 9.19], [10.122, 5.072, 10.104], [4.456, 1.588, 6.163], [9.418, 9.791, 9.865], [4.398, 7.02, 11.071], [10.264, 5.72, 11.587], [5.314, 5.259, 9.475], [3.991, 10.207, 9.18], [2.851, 0.85, 9.239], [7.59, 6.774, 11.026], [0.028, 6.51, 5.431], [6.588, 5.65, 11.634], [10.154, 7.907, 7.585], [1.28, 8.121, 11.414], [5.563, 3.87, 5.158], [4.366, 4.037, 7.456], [3.176, 3.191, 11.708], [4.326, 9.26, 6.211], [7.028, 4.199, 5.86], [8.92, 5.121, 8.988], [0.369, 1.708, 9.67], [3.38, 8.829, 8.576], [7.637, 2.713, 6.068], [4.799, 9.772, 10.546], [2.61, 7.942, 14.275], [1.472, 2.885, 6.128], [4.746, 8.883, 12.936], [10.513, 0.644, 11.978], [5.125, 8.41, 11.448], [0.607, 7.782, 6.262], [3.136, 9.312, 13.465], [0.201, 0.11, 6.383], [9.828, 0.779, 10.481], [8.989, 6.707, 11.823], [1.175, 6.536, 11.671], [8.001, 6.417, 9.463], [3.842, 1.777, 11.955], [1.792, 2.91, 7.72], [9.182, 0.542, 6.071], [5.089, 5.538, 11.03], [7.537, 2.27, 9.467], [9.522, 5.233, 7.481], [6.062, 2.216, 10.025], [2.402, 3.24, 10.27], [10.381, 8.952, 8.817], [7.81, 1.194, 6.568], [5.103, 0.162, 6.604], [3.623, 8.076, 7.15], [8.101, 3.748, 9.146], [8.431, 1.561, 10.68], [5.194, 0.178, 8.212], [0.514, 9.245, 5.547], [6.644, 5.122, 7.155], [0.252, 3.848, 5.655], [9.777, 5.136, 5.894], [1.074, 4.296, 13.777], [4.23, 4.43, 11.75], [8.309, 4.967, 5.172], [7.397, 0.976, 17.383], [5.553, 8.68, 22.966], [5.554, 5.961, 22.782], [2.056, 7.215, 24.363], [2.055, 5.962, 22.782], [0.077, 4.87, 21.017], [9.26, 6.722, 20.723], [5.551, 1.96, 24.355], [5.191, 6.714, 19.55], [3.801, 0.667, 24.72], [3.826, 9.156, 21.017], [7.302, 9.798, 23.252], [0.303, 4.552, 23.269], [2.05, 3.435, 22.973], [5.695, 8.313, 20.736], [7.3, 3.107, 24.789], [9.05, 1.96, 24.358], [9.053, 3.438, 22.976], [8.639, 9.177, 16.978], [10.538, 4.113, 19.024], [7.143, 1.377, 20.046], [7.302, 8.362, 24.786], [2.046, 0.711, 22.768], [9.057, 5.966, 22.788], [9.05, 0.713, 22.769], [2.055, 8.682, 22.965], [0.898, 8.593, 18.321], [0.301, 3.106, 24.791], [5.551, 0.709, 22.768], [6.585, 2.652, 13.121], [3.803, 4.55, 23.262], [1.878, 8.875, 20.066], [1.899, 4.514, 19.065], [5.712, 5.118, 20.56], [3.804, 8.363, 24.784], [2.109, 5.785, 20.562], [8.406, 0.172, 15.825], [9.887, 7.661, 17.586], [2.976, 6.74, 16.395], [7.389, 3.995, 21.255], [5.554, 7.214, 24.364], [2.168, 3.54, 12.919], [5.547, 3.77, 19.156], [3.806, 4.87, 21.179], [7.3, 0.665, 24.724], [3.806, 5.918, 24.737], [5.97, 9.096, 18.898], [8.875, 8.237, 19.351], [9.824, 5.958, 18.821], [3.804, 9.798, 23.248], [8.673, 3.245, 19.244], [0.597, 7.417, 15.773], [7.304, 5.918, 24.742], [0.176, 2.17, 20.634], [9.054, 8.684, 22.974], [0.697, 7.443, 20.92], [7.766, 9.95, 19.124], [5.553, 3.434, 22.97], [0.311, 5.919, 24.745], [2.05, 1.96, 24.356], [7.286, 9.528, 21.101], [8.542, 2.348, 21.06], [6.952, 2.678, 18.456], [8.48, 6.25, 16.411], [0.305, 9.8, 23.25], [0.298, 0.665, 24.725], [9.056, 7.217, 24.37], [6.624, 3.1, 14.914], [7.303, 4.552, 23.267], [8.581, 2.538, 15.216], [3.801, 3.108, 24.786], [0.308, 8.363, 24.784], [7.114, 4.126, 16.929], [6.538, 0.055, 14.778], [3.918, 0.063, 14.358], [10.235, 1.185, 16.249], [10.166, 3.595, 17.019], [0.191, 10.095, 13.127], [1.687, 0.485, 19.376], [5.088, 0.26, 15.406], [7.136, 5.591, 16.271], [4.824, 9.799, 16.522], [1.732, 5.583, 14.537], [4.53, 7.703, 17.703], [6.791, 5.111, 14.809], [1.963, 6.956, 15.319], [0.31, 10.068, 21.105], [0.367, 0.725, 20.058], [0.494, 3.13, 14.772], [5.137, 1.805, 15.698], [10.019, 2.636, 15.871], [0.085, 8.732, 12.39], [9.528, 10.207, 14.074], [6.004, 6.441, 16.786], [2.818, 7.234, 19.411], [7.24, 6.692, 20.911], [9.577, 0.567, 19.242], [5.815, 1.181, 11.857]]}, "notes_on_the_results": {"note": "This is one small cell. Its step scatters from cell to cell by 0.6 to 1.2 V, depending on the layer, so only the mean of many is a prediction. A state's shares are as the DFT code divides it among the atoms, and another division would give other shares. In 26 of the 114 cells in the mean, cutting 3 bonds or fewer would part the two films. The other 88 have a mean shift of −0.44 ± 0.13 V."}, "run_times": ["melt and quench of 2 cells with the learned potential PET-MAD, 64 runs (170 atoms): 2,610 to 5,539 s each on 4 vCPUs (AMD EPYC, Intel Xeon).", "r²SCAN relaxation, 128 runs (170 atoms): 126 to 662 s each on 16 vCPUs (AMD EPYC, Intel Xeon).", "HSE06 single point, 3 runs (170 atoms): 481 to 887 s each on 16 vCPUs (AMD EPYC, Intel Xeon)."]}